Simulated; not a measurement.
{"formula": "GdThAs2", "space_group": "R-3m", "property": "magnetic ground state among collinear orders", "method": {"name": "r²SCAN+rVV10", "program": "our DFT code", "known_error": "On compounds whose moments are Gd's in our tests, it told rightly whether a magnet has a net moment or is an antiferromagnet in 74 of 88, and gave a net moment to 14 of the 68 antiferromagnets. Its competing phases and elements may have used any of our builds. Put on one zero, their energies agreed within 0.13 meV per atom in nine of ten, but about one magnetic run in fifty ended in another state."}, "notes": ["The moments are spins alone, and a site's is that within a sphere whose radius is about 0.4 of its atom's shortest bond.", "The values with spin–orbit coupling rest on a further run, with no atom moved and the spins started along c. All the others leave it out."], "caution": "Some of these results are doubtful; see the notes after them.", "values": {"magnetic_order": "antiferromagnetic", "kind_of_order_is_decided_in_this_method": true, "net_moment_μB_per_formula_unit": 0.0, "site_moments_μB": {"Gd": [7.05, -7.05]}, "with_spin_orbit": {"sizes_of_spin_moments_μB": {"Gd": 7.02}}, "without_it_on_the_same_k_points": {"sizes_of_spin_moments_μB": {"Gd": 7.04}}, "list_of_orders": [{"order": "the ground state's order (spins opposed in 2/3 of the Gd–Gd pairs at 4.20 Å, 1/3 at 7.25 Å and 2/3 at 7.27 Å)", "energy_meV_per_magnetic_atom": -4.7}, {"order": "spins opposed in 2/3 of the Gd–Gd pairs at 4.20 Å, 2/3 at 7.25 Å and 1/3 at 7.27 Å", "energy_meV_per_magnetic_atom": -3.9}, {"order": "spins opposed in 2/3 of the Gd–Gd pairs at 4.20 Å, 2/3 at 7.25 Å and 2/3 at 7.27 Å", "energy_meV_per_magnetic_atom": -2.5}, {"order": "spins opposed in none of the Gd–Gd pairs at 4.20 Å, all at 7.25 Å and none at 7.27 Å", "energy_meV_per_magnetic_atom": -0.8}, {"order": "parallel spins", "energy_meV_per_magnetic_atom": 0}]}, "structure": {"cell": {"a": 4.199, "c": 20.455}, "sites": [["Gd", "3a", 0, 0, 0], ["Th", "3b", 0, 0, 0.5], ["As", "6c", 0, 0, 0.2517]], "relaxed_in": "r²SCAN+rVV10", "starting_structure": "a calculated one from the Alexandria database"}, "ground_state": {"method": "r²SCAN+rVV10", "program": "our DFT code", "energy_above_hull_meV_per_atom": 2}, "repeats": [{"of": "relaxation and ground state", "report": ["VASP relaxed GdThAs₂ again in r²SCAN+rVV10, from our DFT code's structure but with its own starting spins, with VASP's own PAW files and energies of the elements. Our DFT code's values are in brackets.", "It has space group R-3m, with a = 4.200 Å (4.199 Å), c = 20.457 Å (20.455 Å).", "Formation energy: −1.698 eV per atom (−1.695).", "Volume: 26.05 Å³ per atom (26.02).", "Gap: 0.00 eV (0.00).", "Net moment: 0.00 μB per formula unit (0.00).", "Largest site moment: 7.04 μB (7.05).", "Magnetism: undecided, since the lowest states are too close to rank with confidence. One has a net moment of 7.1 μB per formula unit, and the results here are for another, which is antiferromagnetic, with no net moment. Spins are opposed in 2/3 of the Gd–Gd pairs at 4.20 Å. The moments within atomic spheres, whose radii are about 0.4 of each atom's shortest bond and so grow with it, are Gd ±7.04 μB.", "This is the lowest state found from five collinear starts. On the structure relaxed from parallel spins, rougher runs with fewer k-points give the states these energies in meV per Gd, by the share of Gd–Gd pairs that are opposed: this order (2/3 at 4.19 Å and half at 7.26 Å), −2.1; parallel, 0; none at 4.19 Å and half at 7.26 Å, +0.9; 2/3 at 4.19 Å and 2/3 at 7.26 Å, +1.1. With each relaxed and with the full k-points, this state lies 3.9 meV per Gd below parallel spins."], "run_times": {"this_calculation": ["VASP, r²SCAN+rVV10 single point, 3 runs (spin-polarised, light settings): from 86 s (4 atoms, 49 k-points) to 6.9 min (8 atoms, 128 k-points) on 4 vCPUs, summing to 11 min.", "VASP, r²SCAN+rVV10 single point, 4 runs (spin-polarised, light settings): from 3.8 min (8 atoms, 128 k-points) to 15 min (16 atoms, 64 k-points) on 16 vCPUs, summing to 35 min.", "VASP, r²SCAN+rVV10 single point, 2 runs (spin-polarised): 24 min (8 atoms, 800 k-points) and 74 min (16 atoms, 400 k-points) on 32 vCPUs (AMD EPYC).", "The learned potential PET-OMat, finite-difference Hessian to precondition DFT's relaxation, 5 runs: from 8 s (16 atoms) to 11 s (8 atoms) on 4 vCPUs, summing to 48 s.", "VASP, r²SCAN+rVV10 relaxation, 3 runs (4 atoms, spin-polarised): from 2.3 min (196 k-points, 2 steps) to 18 min (1,600 k-points, 3 steps) on 16 vCPUs (Intel Xeon), summing to 37 min.", "VASP, r²SCAN+rVV10 relaxation, 2 runs (spin-polarised, 3 steps): 51 min (8 atoms, 800 k-points) and 2.7 h (16 atoms, 400 k-points) on 32 vCPUs (AMD EPYC).", "VASP, r²SCAN+rVV10 single point with band energies (16 atoms, 400 k-points, bands at 104 k-points, spin-polarised): 98 min on 32 vCPUs (AMD EPYC).", "Together these used 237 vCPU-hours."]}}], "notes_on_the_results": {"notes": ["By their coarse meshes of k-points, the list's energies can be several meV off.", "Spins are opposed in 2/3 of the Gd–Gd pairs at 4.20 Å. The spins form alternating (101) layers, 3.6 Å apart.", "This is the lowest state found from five collinear starts. The list's distances and energies, per Gd, are from rougher runs with fewer k-points, on the structure relaxed from parallel spins. With the two compared states relaxed and with the full k-points, this state lies 4.4 meV per Gd below parallel spins.", "r²SCAN+rVV10 can choose the wrong magnetic order in a metal."]}}